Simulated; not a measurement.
{"formula": "Mg2Co", "space_group": "Fddd", "property": "plasma frequency and Fermi velocity", "method": {"name": "r²SCAN", "program": "The DFT code and BoltzTraP2 26.3.1", "known_error": "In our tests on 28 metals, its plasma frequencies missed the measured ones by 13% in the median and were mostly too high, most of all in the magnets Fe and FeSn, at 1.7 and 2.6 times the measured."}, "notes": ["BoltzTraP2 interpolated the bands from 2970 irreducible k-points. The sums over the Fermi surface are at 300 K, without spin–orbit coupling. The plasma frequency is Drude's, unscreened. All electrons are taken to have one mean free path λ, which isn't calculated. Correlations that make electrons heavier are left out.", "These are the figures of the magnetic order that is given, and can change much with that order.", "The remaining notes are on the crystal's structure and ground state.", "r²SCAN puts the magnetic metals Cr, Fe and Co too low in energy beside many of their compounds, so one that has been made can seem unstable, most of all where that element is among its competing phases.", "r²SCAN can give a metal moments that are too large, or that the real one lacks, and can choose the wrong order."], "values": {"plasma_frequency_eV": 4.31, "rms_fermi_velocity_1e5_m_per_s": 6.62, "resistivity_times_mean_free_path_1e-16_ohm_m2": 20.1, "lowest_plasma_frequency_eV": 3.96, "highest_plasma_frequency_eV": 4.48, "resistivity_times_mean_free_path_along_best_axis_1e-16_ohm_m2": 19.2, "resistivity_times_mean_free_path_along_worst_axis_1e-16_ohm_m2": 21.0, "spin_polarisation_of_current_percent": 88}, "structure": {"origin_choice": 2, "cell": {"a": 5.208, "b": 8.704, "c": 18.083}, "sites": [["Mg", "16f", 0.125, 0.2903, 0.125], ["Mg", "16g", 0.125, 0.125, 0.5395], ["Co", "16g", 0.125, 0.125, 0.2519]], "relaxed_in": "r²SCAN", "starting_structure": "a calculated one from the Open Quantum Materials Database"}, "ground_state": {"method": "r²SCAN", "program": "dft", "energy_above_hull_meV_per_atom": 86, "magnetic_order": "ferromagnetic"}, "notes_on_the_results": {"notes": ["The plasma frequency is 4.48 eV along c, 4.46 along a and 3.96 along b, with a root mean square of 4.31.", "The resistivity times λ is 19.2 × 10⁻¹⁶ Ω m² along a, 20.1 along c and 21.0 along b, with a harmonic mean of 20.1.", "The mean plasma frequency is 4.18 eV for the majority spin and 1.05 eV for the minority spin, which add in squares. In these sums the two spins have 0.19 and 0.09 states per eV and atom, with root-mean-square velocities of 7.78 and 2.87 × 10⁵ m/s. With one relaxation time, the current's spin polarisation is 88%, in favour of the majority spin."]}, "run_times": {"this_property": ["r²SCAN single point with band energies, 14 runs (12 atoms, 448 k-points, spin-polarised): from 22 s (bands at 77 k-points) to 60 s (bands at 572 k-points) on 16 vCPUs (AMD EPYC), summing to 11 min.", "BoltzTraP2, band interpolation and Boltzmann transport, 5 runs (12 atoms, 17 bands): from 18 s (77 irreducible k-points) to 76 s (2,970 irreducible k-points) on 4 vCPUs (AMD EPYC), summing to 2.7 min.", "Together these used 3.1 vCPU-hours."]}}